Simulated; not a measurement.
{"formula": "La2CoN3", "space_group": "Immm", "property": "plasma frequency and Fermi velocity", "method": {"name": "r²SCAN", "program": "The DFT code and BoltzTraP2 26.3.1", "known_error": "In our tests on 28 metals, its plasma frequencies missed the measured ones by 13% in the median and were mostly too high, most of all in the magnets Fe and FeSn, at 1.7 and 2.6 times the measured."}, "notes": ["BoltzTraP2 interpolated the bands from 980 irreducible k-points. The sums over the Fermi surface are at 300 K, without spin–orbit coupling. The plasma frequency is Drude's, unscreened. All electrons are taken to have one mean free path λ, which isn't calculated. Correlations that make electrons heavier are left out.", "These are the figures of the magnetic order that is given, and can change much with that order.", "The remaining notes are on the crystal's structure and ground state.", "r²SCAN can give a metal moments that are too large, or that the real one lacks, and can choose the wrong order."], "structure": {"cell": {"a": 3.68, "b": 3.819, "c": 12.615}, "sites": [["La", "4i", 0, 0, 0.3543], ["Co", "2a", 0, 0, 0], ["N", "2d", 0.5, 0, 0.5], ["N", "4i", 0, 0, 0.155]], "relaxed_in": "r²SCAN", "starting_structure": "a calculated one from the Open Quantum Materials Database"}, "values": {"plasma_frequency_eV": 2.62, "rms_fermi_velocity_1e5_m_per_s": 4.0, "resistivity_times_mean_free_path_1e-16_ohm_m2": 30.3, "lowest_plasma_frequency_eV": 0.72, "highest_plasma_frequency_eV": 4.27, "resistivity_times_mean_free_path_along_best_axis_1e-16_ohm_m2": 12.0, "resistivity_times_mean_free_path_along_worst_axis_1e-16_ohm_m2": 273, "spin_polarisation_of_current_percent": -48}, "ground_state": {"method": "r²SCAN", "program": "dft", "energy_above_hull_meV_per_atom": 0, "magnetic_order": "ferromagnetic"}, "notes_on_the_results": {"notes": ["The plasma frequency is 4.27 eV along b, 1.36 along a and 0.72 along c, with a root mean square of 2.62.", "The resistivity times λ is 12.0 × 10⁻¹⁶ Ω m² along b, 85.2 along a and 273 along c, with a harmonic mean of 30.3.", "The mean plasma frequency is 1.34 eV for the majority spin and 2.25 eV for the minority spin, which add in squares. In these sums the two spins have 0.04 and 0.20 states per eV and atom, with root-mean-square velocities of 5.07 and 3.75 × 10⁵ m/s. With one relaxation time, the current's spin polarisation is 48%, in favour of the minority spin."]}, "run_times": {"this_property": ["r²SCAN single point with band energies, 5 runs (6 atoms, 1,600 k-points, spin-polarised): from 15 s (bands at 166 k-points) to 27 s (bands at 980 k-points) on 16 vCPUs (AMD EPYC), summing to 93 s.", "BoltzTraP2, band interpolation and Boltzmann transport, 3 runs (6 atoms): from 5 s (4 bands, 166 irreducible k-points) to 8 s (4 bands, 980 irreducible k-points) on 4 vCPUs (AMD EPYC), summing to 19 s.", "Together these used 26 vCPU-minutes."]}}